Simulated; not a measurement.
{"formula": "KCe2NbO6", "space_group": "C2/m", "property": "magnetic ordering temperature, exchange couplings and magnons", "method": {"name": "r²SCAN+U (U = 1 eV on Ce) fit to collinear orders' energies, with a classical Monte Carlo", "program": "The DFT code and UppASD 6.0.2", "known_error": "Our tests had too few crystals with such spins to give its error."}, "notes": ["These values belong to the calculated collinear order, which may well not be the real one, and another order would have others.", "The couplings are from the energies of collinear orders, with the relaxed crystal held. 24 runs were made, in cells of up to 40 atoms. The k-meshes have 15 to 30 points.", "The Curie–Weiss temperature is much rougher than an ordering temperature, and can have the wrong sign where couplings compete.", "With the same couplings, quantum spins S would have mean-field and Curie–Weiss temperatures (S + 1)/S times as large as these classical ones.", "With a U the couplings and magnons may still be too strong. Classical spins order too low, which can hide that in the temperature.", "An element's sites are numbered as they come in the structure.", "The remaining notes are on the crystal's structure and ground state.", "In our tests on UO₂, CeO₂ and CeF₃, the gap in r²SCAN+U was about 1 to 3 eV too narrow (against the measured gaps in Chen and Kaltsoyannis, J. Phys. Chem. C 126, 11426, 2022; Lukens et al., Chemical Science, 2023; and Itoh et al., Journal of Luminescence, 2009).", "r²SCAN+U can choose the wrong magnetic order, or give one to a crystal that really has none."], "caution": "The crystal's structure or ground state is in some doubt; see the notes after the results.", "values": {"neel_temperature_K": null}, "structure": {"cell": {"a": 12.633, "b": 5.743, "c": 8.832, "beta": 105.78}, "sites": [["K", "4i", 0.1151, 0, 0.4807], ["Ce", "4i", 0.1294, 0, 0.9286], ["Ce", "4i", 0.4103, 0, 0.7935], ["Nb", "4i", 0.3414, 0, 0.2975], ["O", "4g", 0, 0.2511, 0], ["O", "4i", 0.3239, 0, 0.4971], ["O", "8j", 0.0477, 0.2688, 0.7067], ["O", "8j", 0.237, 0.2323, 0.1694]], "relaxed_in": "r²SCAN+U (U = 1 eV on Ce)", "starting_structure": "a guess, made by putting other elements into another crystal's structure, and relaxing or resizing it with learned potentials"}, "ground_state": {"method": "r²SCAN+U", "program": "dft", "energy_above_hull_meV_per_atom": 0, "magnetic_order": "antiferromagnetic", "kind_of_order_is_decided_in_this_method": false}, "notes_on_the_results": {"notes": ["Because of the f moments of Ce, none of the figures below is given as a value.", "They are fitted to E = −Σ J e·e over pairs of unit vectors, so a positive J favours parallel spins. There are 16 couplings, out to 6.9 Å, which take in those of longer bonds. Of the couplings, 2 are too small to tell from none, and taken as none. The fit has no separate term for one bond within that reach, at 6.94 Å, so its coupling is either missing or taken in by others. The fit misses the energies by 0.01 meV per spin, where those energies span 1.1 meV per spin. With only 8 of the couplings it misses by 0.02, so the others may be standing in for something else, and the results are rough. The spins are Ce1 1.0 and Ce2 1.0 μB, by the orders' net moments. Spin–orbit coupling is left out, and the functional describes the f moments of Ce badly, so what follows may be far from the truth.", "The chief couplings in meV, each with the first atom's number of such neighbours and how their spins lie: Ce2–Ce2 −0.49 (1 at 3.73 Å, opposed), −0.04 (2 at 5.74 Å, parallel), −0.02 (2 at 6.33 Å, opposed), +0.04 (2 at 6.78 Å, opposed), −0.01 (2 at 6.85 Å, opposed); Ce1–Ce1 −0.24 (1 at 3.81 Å, opposed), +0.12 (2 at 4.13 Å, opposed), −0.03 (2 at 5.74 Å, parallel), +0.02 (2 at 6.89 Å, opposed), +0.02 (4 at 6.94 Å, parallel); Ce1–Ce2 +0.23 (2 at 3.90 Å, parallel), −0.06 (2 at 3.94 Å, opposed), −0.20 (1 at 4.04 Å, opposed), +0.11 (1 at 5.66 Å, parallel).", "All of one atom's couplings add up to: Ce1 +0.86, Ce2 +1.29 meV. In such a sum each counts as positive where it favours this order. In the model, parallel spins lie 0.53 meV per spin above this order, with the structure held.", "In the model this order is stable against every small turn, so no spiral, canting or other order lies lower.", "In a classical Monte Carlo (UppASD) it orders at 2.1 K, against 4.3 K in mean field. The Curie–Weiss temperature is +0.02 K for these classical spins.", "Magnons, by UppASD's linear spin-wave theory without anisotropy: their band is 3.3 meV wide, and long waves travel at 0.57 km/s in the fastest direction and 0.24 in the slowest.", "The remaining notes are on the crystal's structure and ground state.", "The magnetic order is undecided, since the lowest states are too close to rank with confidence.", "The gap depends on the order: in r²SCAN+U and on the same k-points, another state, with a net moment of 1.0 μB per formula unit, has a gap that is 0.06 eV narrower."]}, "run_times": {"this_property": ["r²SCAN+U single point, 5 runs (20 atoms, 30 k-points, spin-polarised): 2.4 to 4.3 min each on 4 vCPUs (Intel Xeon), summing to 17 min.", "r²SCAN+U single point, 19 runs (40 atoms, spin-polarised): from 54 s (15 k-points) to 6.2 min (24 k-points) on 16 vCPUs, summing to 43 min.", "UppASD, classical Heisenberg Monte Carlo temperature scan with the model's ground state and spin waves (4 spins and 32 couplings per cell, supercells of some thousands of spins): 32 s on 16 vCPUs (AMD EPYC).", "Together these used 13 vCPU-hours."]}}